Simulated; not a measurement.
{"formula": "Ba2CuGaS4", "space_group": "P2_1/m", "property": "electronic permittivity and Born charges", "method": {"name": "HSE06 perturbation theory, with the ions held, on the structure from r²SCAN", "program": "dft", "known_error": "In our tests of HSE06 on 19 crystals without moments, the electronic permittivity was typically 2% from the measured one, and at worst 35% too low."}, "notes": ["The indices and the reflectance, at normal incidence, hold well below the gap and above the vibrations, and the polarisability is by Clausius and Mossotti's relation. A single permittivity is a mean over directions, and the single index and the reflectance follow from the mean electronic permittivity. The principal indices are listed lowest first, and the birefringence is their spread.", "Tensors have x along a and y in the plane of a and b, and a Born tensor is that of the atom at its site's listed position, with a row for each direction of the field. An element's sites are numbered in the structure's order.", "The structure's stability wasn't tested in HSE06.", "The remaining notes are on the crystal's structure and ground state.", "r²SCAN puts Cu's and Ag's filled d levels too high, so such a compound's gap is typically 0.6 to 1.1 eV too narrow, and can close."], "caution": "Some of these results are doubtful; see the notes after them.", "structure": {"cell": {"a": 7.243, "b": 6.963, "c": 8.046, "beta": 106.23}, "sites": [["Ba", "2e", 0.2429, 0.25, 0.4377], ["Ba", "2e", 0.2555, 0.25, 0.9369], ["Cu", "2e", 0.737, 0.25, 0.3087], ["Ga", "2e", 0.7129, 0.25, 0.8024], ["S", "2e", 0.891, 0.25, 0.0917], ["S", "2e", 0.8915, 0.25, 0.6032], ["S", "4f", 0.4933, 0.003, 0.2513]], "relaxed_in": "r²SCAN", "starting_structure": "a guess, made by putting other elements into another crystal's structure, and relaxing or resizing it with learned potentials"}, "values": {"electronic_permittivity": 5.47, "refractive_index": 2.34, "principal_refractive_indices": [2.312, 2.323, 2.381], "birefringence": 0.069, "reflectance_below_the_gap": 0.161, "electronic_polarisability_Å3_per_formula_unit": 27.8, "electronic_permittivity_tensor": [[5.42, 0, -0.07], [0, 5.35, 0], [-0.07, 0, 5.65]], "born_charges_e": [{"site": "Ba1", "mean": 2.81, "tensor": [[3.03, 0, 0.18], [0, 2.61, 0], [0.09, 0, 2.78]]}, {"site": "Ba2", "mean": 2.68, "tensor": [[2.89, 0, 0.01], [0, 2.6, 0], [0.09, 0, 2.54]]}, {"site": "Cu", "mean": 0.92, "tensor": [[0.76, 0, -0.09], [0, 0.98, 0], [-0.09, 0, 1.02]]}, {"site": "Ga", "mean": 2.71, "tensor": [[2.44, 0, -0.13], [0, 2.8, 0], [-0.13, 0, 2.89]]}, {"site": "S1", "mean": -2.3, "tensor": [[-2.16, 0, -0.25], [0, -1.71, 0], [-0.34, 0, -3.03]]}, {"site": "S2", "mean": -2.33, "tensor": [[-2.68, 0, 0.5], [0, -1.73, 0], [0.58, 0, -2.57]]}, {"site": "S3", "mean": -2.24, "tensor": [[-2.14, 0.03, -0.1], [-0.36, -2.77, -0.11], [-0.1, 0.01, -1.82]]}]}, "ground_state": {"method": "r²SCAN", "program": "dft", "energy_above_hull_meV_per_atom": 7, "magnetic_order": "none"}, "notes_on_the_results": {"notes": ["Those differ slightly, which adds to the error of any difference between the runs, and can by itself fail a check.", "The field's k-mesh was a little too coarse. So HSE06's response is corrected by two thirds of the change that r²SCAN shows from that mesh to a converged one, since HSE06's electronic permittivity changed by about that share in our tests. Uncorrected, the mean electronic permittivity is 5.36."]}, "run_times": {"this_property": ["HSE06 single point (16 atoms, 18 k-points): 17 s on 16 vCPUs (AMD EPYC).", "HSE06 DFPT permittivity and Born charges with their ground state (16 atoms, 18 k-points): 12 min on 32 vCPUs (AMD EPYC).", "r²SCAN DFPT permittivity and Born charges with their ground state (16 atoms, 18 k-points): 87 s on 16 vCPUs (AMD EPYC).", "r²SCAN DFPT permittivity and Born charges with their ground state (16 atoms, 40 k-points, further k-points of its own for the field's response): 74 s on 16 vCPUs (AMD EPYC).", "Together these used 7.2 vCPU-hours."]}}